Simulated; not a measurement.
{"formula": "NbPtSe4", "space_group": "Cm", "property": "optical response and colour of a metal", "method": {"name": "r²SCAN+rVV10", "program": "dft", "known_error": "In our tests on 21 metals, its reflectance near 633 nm missed the measured one by 4 percentage points in the median, but by 19 to 28 in copper, TiN and AuAl₂, and in an earlier test by 38 in VN."}, "notes": ["The spectrum is that of independent particles, without local fields or spin–orbit coupling. The free electrons' damping isn't calculated, but taken as 0.1 eV. The transitions between bands are smeared by 0.1 eV, and their lifetimes, which would smooth peaks and dips, are left out.", "A reflectance is a flat surface's at normal incidence, and the colour is that of its mirror reflection in daylight. They and ε are means over polarisations. The film is free-standing and has that mean ε, and the sunlight is AM1.5G. The sphere is far smaller than the wavelength, and a value for a range is a mean over photon energy.", "Local fields would change ε most for light polarised perpendicular to its layers.", "The lowest plasmon is taken as the first energy at which ε₁ rises through zero with an ε₂ under 2, or under 5 if that zero is sharp. The strongest peak of energy loss can lie far higher. Over 8 eV ε₁ often grazes zero, so the plasmon can be many eV wide, and another zero could have counted. Its energy hasn't been tested against measurement."], "structure": {"cell": {"a": 12.764, "b": 3.563, "c": 6.043, "beta": 102.33}, "sites": [["Pt", "2a", 0, 0, 0], ["Nb", "2a", 0.4962, 0, 0.5841], ["Se", "2a", 0.1077, 0, 0.4089], ["Se", "2a", 0.391, 0, 0.1419], ["Se", "2a", 0.6358, 0, 0.9346], ["Se", "2a", 0.8561, 0, 0.6264]], "relaxed_in": "r²SCAN+rVV10", "starting_structure": "a calculated one from the Alexandria database"}, "values": {"unscreened_plasma_energy_of_free_electrons_eV": 2.14, "least_unscreened_plasma_energy_over_polarisations_eV": 1.08, "polarisation_of_plasmon_and_onset": "in the direction in which the crystal conducts best", "lowest_plasmon_eV": 8.61, "interband_onset_eV": null, "reflectance_percent": {"450 nm": 40, "550 nm": 36, "633 nm": 38, "650 nm": 37}, "permittivity_at_633_nm": {"ε1": 8.9, "ε2": 10}, "interband_ε2": {"0.5 eV": 38, "0.75 eV": 21, "1 eV": 7.8, "1.25 eV": 5.5, "1.5 eV": 8.3, "2 eV": 9.7, "3 eV": 14, "5 eV": 10}, "colour_CIELAB": {"L*": 67, "a*": 4, "b*": -5, "C*": 6}, "sunlight_absorbed_by_an_opaque_piece_percent": 61, "daylight_through_a_10_nm_film_percent": 41, "width_of_hyperbolic_range_eV": 0.01, "absorption_of_a_small_sphere_in_water_um2_per_um3": {"400 to 700 nm": 10, "700 to 1350 nm": 5.6}, "mean_interband_ε2_from_800_to_2500_nm": 15}, "ground_state": {"method": "r²SCAN+rVV10", "program": "dft", "energy_above_hull_meV_per_atom": 105, "magnetic_order": "none"}, "notes_on_the_results": {"notes": ["The free electrons' plasma energy is 2.14 eV (2.7 at 4° from c, 2.3 along b and 1.1 nearly perpendicular to the bc plane). The plasmon is given for light polarised in the direction in which the crystal conducts best. That polarisation's ε₁ first rises through zero at 0.82 eV, but with an ε₂ of 10 that is too damped to count as a plasmon. The lowest zero that is sharp, or has little loss, is the plasmon at 8.61 eV.", "Up to 8 eV, the mean ε₂ of the transitions between bands has local peaks of 41 at 0.6 eV, 14 at 3.0 eV and 12 at 4.5 eV. For light polarised in the direction in which the crystal conducts best, the ε₂ of the transitions between bands is already over 1 at 0.3 eV, the lowest energy that is looked at, so no onset is given. A clear window, in which it stays under 1 just above the plasmon, is looked for only where the plasmon lies under 5 eV.", "At 633 nm, depending on the polarisation, the reflectance runs from 33 to 41%, a contrast of 8 points.", "Between 0.5 and 5 eV, a small sphere of it in water absorbs with its most prominent peak at 1.16 eV, where its cross-section for each volume is 8.5 μm² per μm³ and ε is −2.4 + 6.2i for the polarisation that absorbs most. By 5 eV that cross-section has risen further, to 44. The sphere's plasmon needs ε₁ near −3.5 and a small ε₂.", "From 4.56 eV to 5.79 eV, ε₁ is negative for one polarisation and positive for another, and that is the widest of several such stretches. But to count as hyperbolic it has to be larger in size than ε₂ in both, and no such range is 0.05 eV wide. Within that stretch it comes nearest at 5.28 eV, where ε is −2.9 + 9.1i nearly perpendicular to the ab plane and 4.5 + 9.2i at 5° from a."]}, "run_times": {"this_property": ["r²SCAN+rVV10 single point with independent-particle optics (6 atoms, 432 k-points, 97 bands, k·p interpolation between the k-points): 1.7 min on 4 vCPUs (AMD EPYC)."]}}